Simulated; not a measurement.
{"formula": "YOAt", "space_group": "P4/nmm", "property": "refractive index and optical absorption", "method": {"name": "r²SCAN+rVV10 by independent particles, moved to HSE06's gap, without excitons, local fields, phonons or spin–orbit coupling", "program": "dft", "known_error": "In our tests on 54 crystals with direct gaps over 1.2 eV, it missed the refractive index measured below the gap by 3% on average, while Abbe numbers were about a quarter too high, and absorption near the edge was often only half the measured."}, "notes": ["Local fields would lower the index and the absorption most for light polarised perpendicular to its layers. In our tests on four layered semiconductors, that index less the one within the layers was 0.2 to 0.6 too high, so a large birefringence may be half the real one, and a small one many times too small or of the wrong sign. If p, d or f levels of At form a band edge, spin–orbit coupling mixes them, which can brighten a weak or forbidden transition, though not one that parity forbids, and can shrink the spread between polarisations.", "The onsets share the error of HSE06's gap. We have no test against measurement on compounds of Po or At, and in our tests on 56 of Tl, Pb or Bi, HSE06 without spin–orbit coupling missed the measured gap by 0.5 eV on average, and was usually too wide.", "The remaining notes are on the crystal's structure and ground state.", "Nearly all the compounds of At from which the hull is built are copies of like elements' compounds, so a missing competing phase is likelier than usual.", "Spin–orbit coupling, left out unless a result names it, is strong in At. In our r²SCAN tests it raised four astatides' formation energies by 0.2 eV per At atom, lowered KAtF₄'s by as much, and narrowed the astatides' gaps by up to 0.9 eV.", "The gap in r²SCAN+rVV10 is typically 20 to 30% too narrow, by our tests.", "With spin–orbit coupling a gap in r²SCAN+rVV10 is usually too narrow, so it needn't be nearer the real one than the gap without."], "caution": "Some of these results are doubtful; see the notes after them.", "structure": {"origin_choice": 2, "cell": {"a": 3.963, "c": 9.478}, "sites": [["Y", "2c", 0.25, 0.25, 0.1122], ["O", "2a", 0.75, 0.25, 0], ["At", "2c", 0.25, 0.25, 0.6761]], "relaxed_in": "r²SCAN+rVV10", "starting_structure": "a guess, made by putting other elements into another crystal's structure, with its cell estimated from like compounds, by learned potentials and a fit to DFT's volumes"}, "values": {"refractive_index_at_long_wavelengths": 2.26, "electronic_permittivity": 5.11, "refractive_index_at_589_nm": 2.35, "refractive_index_at_589_nm_by_polarisation": {"across c": 2.41, "along c": 2.23}, "birefringence_at_long_wavelengths": 0.151, "birefringence_at_589_nm": 0.182, "abbe_number": 19, "onset_of_direct_absorption_at_1_per_μm_eV": 4.07, "onset_above_band_gap_eV": 0.46, "onset_of_direct_absorption_at_10_per_μm_eV": 4.42, "direct_absorption_at_589_nm_per_μm": 0, "efficiency_of_an_ideal_solar_cell_0.5_μm_thick_by_direct_absorption_percent": 0.0}, "ground_state": {"method": "r²SCAN+rVV10", "program": "dft", "energy_above_hull_meV_per_atom": 0, "magnetic_order": "none"}, "notes_on_the_results": {"notes": ["Every transition is moved up by 0.43 eV, which makes the least direct gap 3.96 eV, as in HSE06. The band gap in HSE06 is 3.61 eV, and without phonons nothing is absorbed between the two.", "The transition across r²SCAN+rVV10's least direct gap, at Γ, is forbidden or nearly so: its Kane energy 2|p|²/m is under 0.01 eV. The first transition at that point whose mean Kane energy is 1 eV or more lies 0.14 eV higher.", "Some polarisation reaches 1 per μm at 4.03 eV, and at 4.65 eV all of them do, a spread of 0.62 eV. By axis, it is first reached at 4.03 eV across c and 4.65 eV along c.", "Up to 11 eV, the mean ε₂, smoothed by 0.1 eV, has peaks of 7.3 at 5.1 eV, 8.7 at 6.2 eV, 8.2 at 7.2 eV and 5.5 at 9.2 eV.", "Spin–orbit coupling, which is left out, narrows the least direct gap by 0.95 eV, and may move the onsets by as much. A solar cell's efficiency could be far from this one."]}, "run_times": {"this_property": ["HSE06 single point with band energies (6 atoms, 36 k-points, bands at 4 k-points): 9 s on 16 vCPUs (AMD EPYC).", "r²SCAN+rVV10 single point with independent-particle optics, 2 runs (6 atoms, 100 k-points): 13 s (1 k-point for the optics, 25 empty bands) and 93 s (38 empty bands, k·p interpolation between the k-points) on 4 vCPUs (Intel Xeon).", "Together these used 9.5 vCPU-minutes."]}}